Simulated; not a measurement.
{"formula": "Y2Cr2C3", "space_group": "C2/m", "property": "magnetic ground state among collinear orders", "method": {"name": "r²SCAN", "program": "dft", "known_error": "On metals of V to Ni other than oxides and halides in our tests, it told rightly whether a magnet has a net moment or is an antiferromagnet in 82 of 96, made strong magnets' net moments 14% too large on average, and gave moments to 13 of 22 that have no magnetic order."}, "notes": ["The moments are spins alone, and a site's is that within a sphere whose radius is about 0.4 of its atom's shortest bond.", "A label such as C1 counts that element's sites, in the structure's order.", "r²SCAN can give a metal moments that are too large, or that the real one lacks, and can choose the wrong order."], "caution": "Some of these results are doubtful; see the notes after them.", "values": {"magnetic_order": "antiferromagnetic", "kind_of_order_is_decided_in_this_method": true, "net_moment_μB_per_formula_unit": 0.0, "site_moments_μB": {"Cr": [0.78, -0.78], "C1": [0.1, -0.1], "C2": [0.04, -0.04]}, "list_of_orders": [{"order": "spins opposed in all of the Cr–Cr pairs at 2.63 Å and all at 4.66 Å", "energy_meV_per_magnetic_atom": -7.2}, {"order": "the ground state's order (spins opposed in all of the Cr–Cr pairs at 2.63 Å and none at 4.66 Å)", "energy_meV_per_magnetic_atom": -5.7}, {"order": "parallel spins", "energy_meV_per_magnetic_atom": 0}, {"order": "spins opposed in none of the Cr–Cr pairs at 2.63 Å and all at 4.66 Å (0.6 μB on Cr)", "energy_meV_per_magnetic_atom": 10.6}]}, "structure": {"cell": {"a": 10.408, "b": 3.398, "c": 5.547, "beta": 105.75}, "sites": [["Y", "4i", 0.3943, 0, 0.6824], ["Cr", "4i", 0.1562, 0, 0.8906], ["C", "2a", 0, 0, 0], ["C", "4i", 0.2874, 0, 0.2276]], "relaxed_in": "r²SCAN", "starting_structure": "a calculated one from the Materials Project"}, "ground_state": {"method": "r²SCAN", "program": "dft", "energy_above_hull_meV_per_atom": 0}, "notes_on_the_results": {"notes": ["By their coarse meshes of k-points, the list's energies can be several meV off.", "Spins are opposed in all of the Cr–Cr pairs at 2.62 Å and in none at 3.40 Å. The spins form alternating (101) layers, 2.1 Å apart.", "This is the lowest state found from 19 collinear starts. The list's distances and energies, per Cr, are from rougher runs with fewer k-points, on the structure relaxed from parallel spins. With the two compared states relaxed and with the full k-points, this state lies 8.7 meV per Cr below parallel spins. The order that is lowest in the list ends 0.1 meV per Cr above this one. The list leaves out further states, from +15.6 up."]}}